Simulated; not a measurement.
{"formula": "FrAmTe4", "space_group": "P4/nbm", "property": "relaxed structure and formation energy", "method": {"name": "r²SCAN+rVV10", "program": "dft", "known_error": "On compounds of Pa to Cm in our tests, with or without rVV10, it missed over 50 measured formation enthalpies by 0.07 to 0.08 eV per atom and 147 volumes by 2.2% on average."}, "notes": ["DFT took every step of the relaxation. No distortion of lower symmetry was looked for, except any that an order of spins or orbitals brings, so the crystal may be unstable against one.", "The values with spin–orbit coupling rest on a further run, with no atom moved and the spins started along c. All the others leave it out. With Pa to Cm we haven't tested the coupling's effect on the formation energy against measurement, and it can differ much between functionals and between programs.", "The hull is built from a list of measured and predicted phases of these elements, in the same method. Most of those were relaxed by a learned potential and then loosely by DFT, which in a few left the potential's cell as it was.", "The density takes Am's mass number as 243.", "The states at the Fermi level are averaged over about 0.1 eV.", "Our list of phases has no other structure of this formula, so none was compared.", "Nearly all the compounds of Am and Fr from which the hull is built are copies of like elements' compounds, so a missing competing phase is likelier than usual.", "A partly filled 5f shell has several states in r²SCAN, and a calculation can end in one that is up to 0.1 eV per atom above the lowest, with another gap and another ranking of the magnetic orders. In our tests, r²SCAN's volumes for metals with moments on americium ran from 4 to 15% too large. In our tests against measurement, r²SCAN bound trivalent americium too weakly, by about 0.8 eV for each Am atom, and tetravalent by 0.4. So it can make americium divalent where it really isn't.", "The moments on americium are the spins alone, without the orbital moment. In trivalent americium, the usual kind, the orbital moment cancels the spin, so americium may really have no moment.", "Francium and americium have no stable isotopes, so this crystal is radioactive.", "DFT can miss strong correlation in the 5f bands of americium, so the real states at the Fermi level may be quite different.", "r²SCAN+rVV10 can give a metal moments that are too large, or that the real one lacks, and can choose the wrong order."], "caution": "Some of these results are doubtful; see the notes after them.", "structure": {"origin_choice": 2, "cell": {"a": 6.851, "c": 9.852}, "sites": [["Fr", "2a", 0.25, 0.25, 0], ["Am", "2b", 0.25, 0.25, 0.5], ["Te", "8m", 0.106, 0.894, 0.3028]], "relaxed_in": "r²SCAN+rVV10", "before_relaxation": {"source": "a guess, made by putting other elements into another crystal's structure, with its cell estimated from like compounds, by learned potentials and a fit to DFT's volumes", "space_group": "P4/nbm", "origin_choice": 2, "cell": {"a": 7.089, "c": 9.659}, "sites": [["Fr", "2a", 0.25, 0.25, 0], ["Am", "2b", 0.25, 0.25, 0.5], ["Te", "8m", 0.1071, 0.8929, 0.305]]}}, "values": {"formation_energy_eV_per_atom": -0.986, "energy_above_hull_meV_per_atom": 10, "band_gap_eV": 0.0, "states_at_fermi_level_per_eV_per_atom": 0.49, "unenhanced_sommerfeld_coefficient_mJ_per_K2_per_mol_of_atoms": 1.14, "density_g_per_cm3": 7.01, "volume_Å3_per_atom": 38.54, "magnetic_order": "antiferromagnetic", "kind_of_order_is_decided_in_this_method": false, "net_moment_μB_per_formula_unit": 0.0, "formation_energy_with_spin_orbit_eV_per_atom": -0.99, "band_gap_with_spin_orbit_eV": 0.0, "states_at_fermi_level_with_spin_orbit_per_eV_per_atom": 0.88, "dimensions_of_bonding": 3, "is_polar": false, "nearest_neighbours_Å": {"Te–Te": 2.79, "Am–Te": 3.27, "Fr–Te": 3.98}, "neighbours": {"Fr": "8 Te at 3.98 Å", "Am": "8 Te at 3.27 Å [AmTe₈ square antiprism]", "Te": "1 Te at 2.79 Å, 2 Am at 3.27 Å and 2 Fr at 3.98 Å"}, "lowest_mixture_of_other_formulas": [{"formula": "AmTe2", "space_group": "P4/nmm", "share_of_atoms": 0.5, "formation_energy_eV_per_atom": -1.253, "structure_is_by_analogy": true}, {"formula": "Fr2Te5", "space_group": "Cmcm", "share_of_atoms": 0.292, "formation_energy_eV_per_atom": -0.648, "structure_is_by_analogy": true}, {"formula": "Fr2Te3", "space_group": "Cmc2_1", "share_of_atoms": 0.208, "formation_energy_eV_per_atom": -0.869, "structure_is_by_analogy": true}], "energy_above_that_mixture_meV_per_atom": 10}, "notes_on_the_results": {"notes": ["Through its 8 Te, Am shares edges with 4 Am. That count leaves out Fr.", "The formation energy is relative to bcc Fr (a calculated form, as the solid has never been made), double hcp Am (antiferromagnetic in r²SCAN+rVV10, unlike the real metal) and trigonal Te.", "The relaxed crystal is itself among the listed phases, one built by analogy with a form of CsGdTe₄.", "The magnetic order is undecided, since the lowest states are too close to rank with confidence.", "In its magnetic order, a distortion strains the crystal by up to 0.3%, which is averaged out in the structure that is given.", "Spin–orbit coupling's change in the states at the Fermi level is so large that it may come from a sharp peak in the density of states, and is then unreliable."]}, "run_times": {"relaxation_and_ground_state": ["r²SCAN+rVV10 single point, 4 runs (12 atoms, 36 k-points, spin-polarised): from 1.8 min (light settings) to 3.1 min on 4 vCPUs (Intel Xeon), summing to 10 min.", "r²SCAN+rVV10 single point, 12 runs (spin-polarised, light settings): from 19 s (12 atoms, 96 k-points) to 2.5 min (24 atoms, 48 k-points) on 16 vCPUs, summing to 16 min.", "r²SCAN+rVV10 relaxation, 7 runs (spin-polarised): from 76 s (12 atoms, 192 k-points, 2 steps) to 7.5 min (12 atoms, 108 k-points, 7 steps) on 16 vCPUs, summing to 30 min.", "r²SCAN+rVV10 single point with band energies (24 atoms, 96 k-points, bands at 84 k-points, spin-polarised): 3.4 min on 16 vCPUs (AMD EPYC).", "r²SCAN+rVV10 single point with density of states (24 atoms, 3×3×3 k-mesh, 6×6×6 k-mesh for the density of states, spin-polarised): 2.2 min on 16 vCPUs (Intel Xeon).", "r²SCAN+rVV10+SOC single point with density of states (24 atoms, 3×3×3 k-mesh, 6×6×6 k-mesh for the density of states): 70 min on 16 vCPUs (Intel Xeon).", "Together these used 33 vCPU-hours."]}}